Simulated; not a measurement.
{"formula": "PbVO3", "space_group": "P4mm", "property": "lattice thermal conductivity", "of": {"temperature_K": 600}, "method": {"name": "the phonons' Boltzmann equation with three-phonon, four-phonon and isotope scattering but none by spins, and wave-like tunnelling between branches, on forces from r²SCAN+U", "program": "The DFT code, phono3py 4.13 and FourPhonon 1.3, with our own scripts for the force constants", "known_error": "In our test of r²SCAN near 300 K on 7 crystals with such strongly damped phonons, it was typically a factor of 1.4 from the measured value, and mostly too low. None of those was a metal or a magnet, or held hydrogen."}, "notes": ["The conductivity is a mean over directions, for the perfect lattice as it is at 0 K, whether or not that survives to this temperature.", "The force constants were fitted to the forces in 82 randomly displaced supercells, with Born charges found by perturbation theory with PBEsol+U, on the crystal as relaxed in that, with a U of 2.4 eV on V.", "The forces are those of the antiferromagnetic state that was calculated, at 0 K. Heat that the spins carry is left out, and so is their scattering of phonons. That scattering would lower the lattice's part, above all where the spins are disordered. In our test at 300 K, MnF₂, MnO and MnTe, and NiO and Fe₂O₃ with a U, came out at 0.7 to 1.4 times their measured conductivities, but Cr₂O₃ at 3.4 times.", "The strongest bonds set the cubic forces' share, which says little of a loosely held atom.", "The carriers' medians are weighted by the heat that each mode carries, and that of the free path needn't be the product of the other two. These medians follow whichever modes still carry the heat, so more scattering can raise them.", "Branches are counted from the lowest at each wavevector.", "The phonons' mesh has 2,475 wavevectors, and a listed mode's share of the heat is that of all its equivalent wavevectors together. The modes nearest Γ also stand for the longer waves that the mesh misses, so their shares, and those of the lowest frequencies, depend on the mesh. The four-phonon rates are sampled at random, so the lifetime and share of a mode that is scattered mostly that way can be far off.", "Tunnelling between branches is in the conductivity, and is left out of the shares of the heat and of the medians.", "An element's sites are numbered in the order in which the structure lists them.", "The heat capacity and the diffusivity too are the vibrations' alone.", "Wavevectors q are in the reciprocal axes of the conventional cell.", "The vibrations are calculated without spin–orbit coupling, which can shift them with such heavy atoms.", "The remaining notes are on the crystal's structure and ground state.", "The measured crystal that matches it was made under high pressure, and may be only metastable at normal pressure.", "r²SCAN+U can choose the wrong magnetic order, or give one to a crystal that really has none.", "A U can give moments to a compound with one d electron that really has none, as it does the metal SrVO₃, and VO₂, whose ions really pair."], "caution": "Some of these results are doubtful; see the notes after them.", "values": {"conductivity_W_per_m_K": 5.2, "conductivity_by_axis_W_per_m_K": {"a": 6.0, "b": 6.0, "c": 3.5}, "isotopically_pure_conductivity_W_per_m_K": 5.2, "conductivity_in_100_nm_grains_W_per_m_K": 3.7, "conductivity_by_axis_within_one_100_nm_grain_W_per_m_K": {"a": 4.4, "b": 4.4, "c": 2.3}, "frequency_below_which_heat_is_carried_in_100_nm_grains_cm-1": {"50%": 60, "90%": 354}, "percent_of_heat_by_the_lowest_three_branches_in_100_nm_grains": 73, "lattice_thermal_diffusivity_mm2_per_s": 1.8, "isochoric_heat_capacity_MJ_per_m3_K": 2.83, "heat_carriers": {"median_free_path_nm": 34, "median_speed_km_per_s": 2.3, "median_lifetime_ps": 16, "percent_of_heat_capacity_that_carries_half_the_heat": 1.1}, "frequency_below_which_heat_is_carried_cm-1": {"50%": 49, "90%": 303}, "percent_of_heat_by_frequency_cm-1": {"0 to 50": 51, "50 to 100": 31, "100 to 150": 0, "150 to 200": 4, "200 to 250": 2, "250 to 300": 2, "300 to 350": 3, "350 to 400": 2, "400 to 450": 1, "over 450": 5}, "percent_of_heat_by_branch": {"1": 32, "2": 26, "3": 24, "4": 1, "5": 2, "6": 2, "7 to 15": 13}, "modes_that_carry_the_most_heat": [{"branch": 3, "at": "q = (1/15, 0, 1/11)", "equivalent_wavevectors": 8, "frequency_cm-1": 37, "speed_km_per_s": 4.1, "lifetime_ps": 31, "percent_of_heat": 3.4}, {"branch": 3, "at": "q = (1/15, 0, 0)", "equivalent_wavevectors": 4, "frequency_cm-1": 28, "speed_km_per_s": 4.5, "lifetime_ps": 48, "percent_of_heat": 3.4}, {"branch": 2, "at": "q = (1/15, 0, 0)", "equivalent_wavevectors": 4, "frequency_cm-1": 21, "speed_km_per_s": 3.4, "lifetime_ps": 59, "percent_of_heat": 2.5}, {"branch": 3, "at": "q = (0, 0, 1/11)", "equivalent_wavevectors": 2, "frequency_cm-1": 23, "speed_km_per_s": 3.5, "lifetime_ps": 98, "percent_of_heat": 2.3}, {"branch": 2, "at": "q = (1/15, 0, 1/11)", "equivalent_wavevectors": 8, "frequency_cm-1": 26, "speed_km_per_s": 3.0, "lifetime_ps": 38, "percent_of_heat": 2.2}, {"branch": 3, "at": "q = (1/15, 1/15, 0)", "equivalent_wavevectors": 4, "frequency_cm-1": 44, "speed_km_per_s": 4.7, "lifetime_ps": 33, "percent_of_heat": 2.2}, {"branch": 3, "at": "q = (1/15, 1/15, 1/11)", "equivalent_wavevectors": 8, "frequency_cm-1": 49, "speed_km_per_s": 4.3, "lifetime_ps": 22, "percent_of_heat": 2.2}, {"branch": 2, "at": "q = (2/15, 1/15, 1/11)", "equivalent_wavevectors": 16, "frequency_cm-1": 38, "speed_km_per_s": 2.8, "lifetime_ps": 25, "percent_of_heat": 1.8}], "heat_capacity_weighted_anharmonic_linewidth_percent_of_frequency": 4.0, "cubic_forces_at_classical_thermal_displacements_percent_of_harmonic": 23, "four_phonon_percent_of_heat_carrying_phonons_scattering": 16, "tunnelling_percent_of_conductivity": 6}, "structure": {"cell": {"a": 3.79, "c": 4.771}, "sites": [["Pb", "1a", 0, 0, 0], ["V", "1b", 0.5, 0.5, 0.4317], ["O", "1b", 0.5, 0.5, 0.7766], ["O", "2c", 0.5, 0, 0.3068]], "relaxed_in": "r²SCAN+U (U = 1 eV on V)", "starting_structure": "a measured one from the Crystallography Open Database"}, "ground_state": {"method": "r²SCAN+U", "program": "dft", "energy_above_hull_meV_per_atom": 15, "magnetic_order": "antiferromagnetic"}, "notes_on_the_results": {"notes": ["The conductivity would be 26% higher without four-phonon scattering, and 1% lower in the relaxation-time approximation.", "Our own correction for the longest sound waves, which phono3py's mesh samples poorly, gives 9% of the conductivity.", "The grains' walls are taken to scatter every phonon. The conductivity in grains includes 0.29 W/(m K) of tunnelling, which was calculated again with the walls' scattering added to the modes' widths. The values by axis within one grain include tunnelling.", "Tunnelling isn't calculated again for the mean values without four-phonon scattering and with one isotope of each element, but is held at 0.29 W/(m K).", "By the fitted force constants, the lowest optical mode at Γ is 130 cm⁻¹, moving the atoms mostly perpendicular to c, with 34% of its kinetic energy on O (20% on O1 and 14% on O2), 34% on V and 32% on Pb; and the lowest mode of the waves that double the cell, at Z, is 56 cm⁻¹, moving the atoms mostly perpendicular to c, with 89% of its kinetic energy on Pb. A mode can be low because its atoms are heavy, so these shares needn't show which atom is held most loosely.", "At 600 K its phonons are strongly damped. Heat then also shifts their frequencies, which is left out, and can change the value by a third or more.", "A separate calculation of its harmonic spectrum, by frozen waves, found no imaginary mode at its own wavevectors."]}, "run_times": {"this_property": ["Drawing of randomly displaced supercells: 2 s on 4 vCPUs (Intel Xeon).", "r²SCAN+U single point, 39 runs (spin-polarised): from 30 s (40 atoms, 9 k-points) to 4.2 min (40 atoms, 18 k-points) on 4 vCPUs, summing to 52 min.", "r²SCAN+U single point, 41 runs (spin-polarised): from 11 s (30 atoms, 12 k-points) to 49 s (50 atoms, 12 k-points) on 16 vCPUs, summing to 17 min.", "r²SCAN+U single point, 6 runs (50 atoms, spin-polarised): from 3 s (2×2×2 k-mesh) to 5 s (24 k-points) on one H100 GPU, summing to 25 s.", "PBEsol+U single point, 4 runs (10 atoms, spin-polarised): from 4 s to 8 s (both of those: 75 k-points) on 4 vCPUs, summing to 20 s.", "PBEsol+U search for the lowest filling of the orbitals, 2 runs (10 atoms, 16 k-points, spin-polarised, light settings): 5 to 6 s each on 4 vCPUs.", "PBEsol+U relaxation (10 atoms, 75 k-points, spin-polarised, 8 steps): 4 s on one H100 GPU.", "PBEsol+U relaxation (10 atoms, 288 k-points, spin-polarised, 2 steps): 9 s on 4 vCPUs (AMD EPYC 9R45).", "PBEsol+U single point with band energies (10 atoms, 288 k-points, bands at 61 k-points, spin-polarised): 8 s on 16 vCPUs (AMD EPYC).", "PBEsol+U single point with band energies (10 atoms, 288 k-points, bands at 22 k-points, spin-polarised): 3 s on one H100 GPU.", "PBEsol+U DFPT permittivity and Born charges with their ground state (10 atoms, 5×5×5 k-mesh, 6×6×6 k-mesh for the field's response in a reduced basis, 10×10×10 k-mesh for the sum of the electric susceptibility, spin-polarised): 5.2 min on 4 vCPUs (Intel Xeon).", "phono3py and FourPhonon, phonon Boltzmann transport with three-phonon scattering and randomly sampled four-phonon processes, after a fit of force constants to given forces (5 atoms, 2,475 three-phonon q-points): 3.4 min on 16 vCPUs (AMD EPYC).", "Together these used 9.4 vCPU-hours and 32 s of an H100."]}}